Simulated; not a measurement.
{"formula": "CsUO2(SeO3)Cl", "space_group": "P2_1/c", "property": "orbital make-up of the electronic states", "method": {"name": "r²SCAN, with Löwdin's projections of the states", "program": "our DFT code", "known_error": "In our tests on 61 crystals, our DFT code and VASP agreed within 0.05 eV on a centre and 1 point on a share nine times in ten, but another choice of orbitals often changes a share by 10 to 60% of itself, and typically moves a centre by 0.1 eV, or by 0.3 for an early metal's d and 0.7 for a metal's p."}, "notes": ["Our DFT code projects the states on free atoms' orbitals, made orthogonal by Löwdin's method, and our own script averages over energy, so counts and shares are approximate.", "A shell's centre is the mean energy of the middle 80% of its filled states, over all its element's atoms, and its marks are the means around their 10% and 90% points. Its count includes its share of the bonds, so a formally empty shell has one too.", "What a shell has below the lowest energy that is counted, as in the 2s bands of N, O and F, is left out, so its count can be short.", "Energies are from the valence-band top, and states are counted down to −12 eV, or −17 for Cs 5p. A shell may have gaps between its marks, so its centre is a mean and needn't be a level. Weight in a distant band can pull a mark far out, and the centre too.", "In reality the 5f states of U are much changed by spin–orbit coupling and by correlation, which are left out, so their figures are only a rough guide.", "The shares of the highest filled and the lowest empty state are means over any states that are degenerate with them. Those within 0.3 eV can differ, since a flatter band nearby can outweigh that state.", "The rest of the states lies in shells that aren't named, such as most elements' outer s, or in no orbital, as between the atoms. Most metals' empty p shells aren't projected on, so their neighbours' counts and shares take in part of that weight.", "The empty d shell of Cs isn't projected on, so the other atoms' shares take in part of that weight.", "The d shell of U is wide enough to take in part of the neighbours' states, so its weight in the filled states can be too high.", "These states are calculated without spin–orbit coupling, which would split Cs 5p and Se 4p.", "The remaining notes are on the crystal's structure and ground state.", "Where empty 5f levels set the gap, that in r²SCAN can be far narrower than a hybrid functional's, and we haven't tested it against measurement.", "With spin–orbit coupling a gap in r²SCAN is usually too narrow, so it needn't be nearer the real one than the gap without."], "caution": "The crystal's structure or ground state is in some doubt; see the notes after the results.", "structure": {"cell": {"a": 6.58, "b": 11.068, "c": 12.471, "beta": 119.07}, "sites": [["Cs", "4e", 0.0838, 0.003, 0.3147], ["U", "4e", 0.4105, 0.1659, 0.0537], ["Se", "4e", 0.1889, 0.6634, 0.5326], ["Cl", "4e", 0.3633, 0.1069, 0.617], ["O", "4e", 0.0887, 0.1327, 0.0787], ["O", "4e", 0.211, 0.1989, 0.8959], ["O", "4e", 0.2817, 0.7337, 0.966], ["O", "4e", 0.3354, 0.5453, 0.5096], ["O", "4e", 0.3945, 0.6331, 0.2892]], "relaxed_in": "r²SCAN", "starting_structure": "a measured one from the Crystallography Open Database"}, "values": {"filled_shells": {"Cs 5p": {"electrons_per_atom": 6.0, "centre_eV": -5.79, "lower_mark_eV": -5.9, "upper_mark_eV": -5.1}, "U 6d": {"electrons_per_atom": 1.7, "centre_eV": -3.15, "lower_mark_eV": -5.4, "upper_mark_eV": -1.6}, "U 5f": {"electrons_per_atom": 2.6, "centre_eV": -1.7, "lower_mark_eV": -3.3, "upper_mark_eV": -0.4}, "Se 4p": {"electrons_per_atom": 2.1, "centre_eV": -4.57, "lower_mark_eV": -6.1, "upper_mark_eV": -1.1}, "Cl 3p": {"electrons_per_atom": 5.5, "centre_eV": -0.8, "lower_mark_eV": -1.8, "upper_mark_eV": -0.4}, "O 2p": {"electrons_per_atom": 4.6, "centre_eV": -2.38, "lower_mark_eV": -5.4, "upper_mark_eV": -0.6}}, "shares_within_0.3_eV_of_the_valence_band_top_percent": {"O 2p": 52, "Cl 3p": 20, "U 5f": 11, "Se 4p": 6, "the rest": 10}, "shares_within_0.3_eV_of_the_conduction_band_bottom_percent": {"U 5f": 95, "O 2p": 2, "Cl 3p": 1, "Se 4p": 1, "the rest": 1}, "shares_of_the_highest_filled_state_percent": {"O 2p": 57, "Cl 3p": 13, "U 5f": 11, "Se 4p": 7, "U 6d": 1, "the rest": 11}, "shares_of_the_lowest_empty_state_percent": {"U 5f": 99}}, "ground_state": {"method": "r²SCAN", "program": "our DFT code", "energy_above_hull_meV_per_atom": 0, "magnetic_order": "none"}, "notes_on_the_results": {"notes": ["The highest energy at which Cs 5p holds most of the states is −5.65 eV, with no empty range between that and the next filled states.", "The remaining notes are on the crystal's structure and ground state.", "The ground state's band edges weren't searched for again with spin–orbit coupling, so its gap with that may be too wide."]}, "run_times": {"this_property": ["Our DFT code, r²SCAN single point with density of states (36 atoms, 36 k-points, 225-point k-mesh for the density of states): 1.9 min on 16 vCPUs (AMD EPYC)."]}}